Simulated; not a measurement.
{"formula": "Ca3Ga2Ge4O14", "space_group": "C2", "property": "dielectric response", "method": {"name": "r²SCAN perturbation theory, at 0 K", "program": "dft", "known_error": "In our tests against measurements, in r²SCAN, electronic permittivities of main-group and closed-shell compounds were typically 4% too high (65 crystals)."}, "notes": ["The indices and the reflectance, at normal incidence, hold well below the gap and above the vibrations, and the polarisability is by Clausius and Mossotti's relation. A single permittivity is a mean over directions, and the single index and the reflectance follow from the mean electronic permittivity. The principal indices are listed lowest first, and the birefringence is their spread.", "Tensors have x along a and y in the plane of a and b, and a Born tensor is that of the atom at its site's listed position, with a row for each direction of the field. An element's sites are numbered in the structure's order.", "The listed frequencies are harmonic, at Γ and transverse, with each degenerate set given once. Stability away from Γ wasn't calculated.", "The remaining notes are on the crystal's structure and ground state.", "The gap in r²SCAN is typically 20 to 30% too narrow, by our tests."], "caution": "Some of these results are doubtful; see the notes after them.", "values": {"static_permittivity": null, "electronic_permittivity": 3.32, "ionic_permittivity": null, "refractive_index": 1.82, "principal_refractive_indices": [1.812, 1.814, 1.841], "birefringence": 0.029, "reflectance_below_the_gap": 0.085, "electronic_polarisability_Å3_per_formula_unit": 29.3, "static_permittivity_tensor": null, "electronic_permittivity_tensor": [[3.28, 0, 0], [0, 3.29, 0], [0, 0, 3.39]], "born_charges_e": [{"site": "Ca1", "mean": 2.48, "tensor": [[2.37, 0, 0.04], [0, 2.64, 0], [-0.03, 0, 2.45]]}, {"site": "Ca2", "mean": 2.5, "tensor": [[2.61, -0.09, -0.04], [-0.07, 2.44, -0.03], [0.06, 0.02, 2.45]]}, {"site": "Ga", "mean": 2.96, "tensor": [[3.22, 0.21, 0.28], [0.21, 2.85, -0.3], [0.02, 0.15, 2.8]]}, {"site": "Ge1", "mean": 3.89, "tensor": [[3.24, 0, -0.02], [0, 3.63, 0], [-0.22, 0, 4.79]]}, {"site": "Ge2", "mean": 3.45, "tensor": [[3.22, 0, -0.58], [0, 3.87, 0], [0.09, 0, 3.27]]}, {"site": "Ge3", "mean": 3.08, "tensor": [[3.18, 0.03, 0.04], [-0.07, 3.16, -0.02], [-0.03, 0.07, 2.91]]}, {"site": "O1", "mean": -2.02, "tensor": [[-1.84, -0.15, 0.32], [-0.07, -1.94, 0.13], [0.31, 0.08, -2.29]]}, {"site": "O2", "mean": -1.95, "tensor": [[-1.75, 0.09, -0.12], [0.13, -1.93, -0.55], [-0.14, -0.45, -2.16]]}, {"site": "O3", "mean": -1.93, "tensor": [[-2.14, 0.7, 0.02], [0.66, -2.09, -0.17], [-0.06, -0.16, -1.56]]}, {"site": "O4", "mean": -1.97, "tensor": [[-2.0, 0.11, -0.24], [0.04, -1.8, -0.3], [-0.14, -0.25, -2.11]]}, {"site": "O5", "mean": -1.94, "tensor": [[-1.63, -0.24, 0.1], [-0.29, -2.52, -0.04], [0.11, -0.09, -1.65]]}, {"site": "O6", "mean": -1.74, "tensor": [[-1.61, 0.03, 0], [-0.01, -1.59, 0.05], [0.03, 0.03, -2.02]]}, {"site": "O7", "mean": -1.91, "tensor": [[-2.46, 0.32, -0.09], [0.31, -1.64, -0.14], [-0.09, -0.17, -1.63]]}], "infrared_active_frequencies_cm-1": [35, 90, 95, 105, 117, 122, 135, 142, 143, 154, 160, 165, 169, 172, 184, 185, 213, 219, 220, 220, 230, 236, 241, 244, 251, 253, 261, 282, 285, 293, 306, 312, 313, 323, 335, 339, 360, 368, 372, 380, 427, 451, 487, 490, 514, 517, 530, 542, 559, 563, 602, 608, 643, 655, 657, 730, 737, 763, 768, 797, 798, 799, 809, 814, 837, 849], "permittivity_that_each_adds": null, "other_optical_frequencies_cm-1": [], "highest_polar_longitudinal_frequency_cm-1": 854}, "measured": ["Measured on Ca3Ga2Ge4O14 (P321): refractive index 1.7996 (at 589 nm, middle principal value).", "Measured on Ca3Ga2Ge4O14 (P321): refractive index 1.8239 (at 589 nm, greatest principal value)."], "structure": {"cell": {"a": 13.868, "b": 8.166, "c": 4.97, "beta": 91.39}, "sites": [["Ca", "2a", 0, 0, 0], ["Ca", "4c", 0.2137, 0.3821, 0.9998], ["Ga", "4c", 0.1141, 0.7143, 0.4829], ["Ge", "2a", 0, 0.5912, 0], ["Ge", "2b", 0, 0.345, 0.5], ["Ge", "4c", 0.1688, 0.0919, 0.4663], ["O", "4c", 0.0351, 0.7608, 0.7634], ["O", "4c", 0.0681, 0.4384, 0.7556], ["O", "4c", 0.0713, 0.2045, 0.3127], ["O", "4c", 0.1095, 0.5579, 0.2168], ["O", "4c", 0.1539, 0.9033, 0.2997], ["O", "4c", 0.1651, 0.089, 0.8101], ["O", "4c", 0.2308, 0.6812, 0.6817]], "relaxed_in": "r²SCAN", "starting_structure": "a calculated one from the Materials Project"}, "ground_state": {"method": "r²SCAN", "program": "dft", "energy_above_hull_meV_per_atom": 31, "magnetic_order": "none"}, "notes_on_the_results": {"notes": ["The static permittivity is too unsure to count as a result. It rests on a polar vibration so soft, at 35 cm⁻¹, that a small error in the forces would change it by more than a fifth. As calculated, the static permittivity would be 13.7 along b, and from 15.6 to 43.0 in the plane of a and c, with a mean of 24.1. The polar vibrations' mean frequency, weighted by what each adds and taken over inverse squares, is only roughly 48 cm⁻¹.", "The lowest optical vibration's kinetic energy is 75% O and 22% Ca, and the highest one's 93% O."]}, "run_times": {"this_property": ["r²SCAN DFPT Γ-point phonons, permittivity and Born charges with their ground state (23 atoms, 36 k-points, further k-points of its own for the field's response): 66 s on 16 vCPUs (AMD EPYC)."]}}